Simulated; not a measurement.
{"material": "amorphous SiO₂/largely crystalline HfO₂ with an oxide layer of 50% Ba and 50% V", "family": "dipole layers between amorphous silica and largely crystalline hafnia", "design": {"dopant": "Ba", "codopant": "V", "share": 50}, "added_cations_1e14_per_cm2": {"Ba": 3.63, "V": 3.63}, "method": "Learned potentials made this structure. NEP89 quenched the two films, and PET-MAD relaxed them, and then, with every mass set to 25 u, melted the middle of the stack at 5000 K, held it at 3200 K for 4.5 ps, cooled it to 1400 K in 9 ps and then to 100 K, and relaxed it. r²SCAN at 500 eV (PAW, Γ point, dipole correction) then relaxed it for up to 12 steps, towards 0.12 eV/Å. Atoms tagged 0 stayed where the potentials put them, and those tagged 2 moved as one body. The undoped stacks' and crystalline oxides' values were calculated beforehand in the DFT code, with the same PAW files. A threshold shift is the vacuum step of a blank, which is the same stack with a layer of HfO₂, less this stack's.", "check_against_measurements": "This method missed its check: for six elements, differences between mean shifts were 0.32 V off, where 0.25 was allowed and predicting no change gives 0.44. That supports a large change's direction, and not its size. The other quantities are unchecked. No measured shift was compared for Ba. No measured shift was compared for V.", "limits": "There is no silicon channel, gate metal or fixed charge, and the layer was put at the interface by hand. The potentials have no explicit long-range electrostatics. PET-MAD's energies favour large dipoles more than r²SCAN's do, so it probably exaggerates differences between layers. The slab's free faces can set its gap. The melt's height is fixed by an assumed volume for each oxide, which the added thickness mostly repeats.", "note": "This is one small glass. Its step scatters from glass to glass by 0.6 to 1.2 V, depending on the layer, so only the mean of many is a prediction. A state's shares are as the DFT code divides it among the atoms, and another division would give other shares.", "zero_of_the_shifts": "The blank only adds HfO₂ to HfO₂, which should shift nothing, yet its vacuum step lies 0.26 ± 0.05 V from that of the stack with no layer, for an unknown cause. So the zero of these shifts is unsure by about that much, and those from the blank were mostly more negative than the measured ones.", "threshold_shift_of_all_cells_V": {"mean": -0.621, "standard_error": 0.083, "cells": 127, "mean_from_the_stack_with_no_layer": -0.362}, "r2SCAN": {"vacuum_step_hafnia_less_silica_eV": -0.768, "slab_gap_eV": 1.662, "highest_filled_state_shares": {"O": 0.93, "Si": 0.05, "Hf": 0.0, "V": 0.0, "Ba": 0.03}, "lowest_empty_state_shares": {"O": 0.25, "Si": 0.02, "Hf": 0.0, "V": 0.72, "Ba": 0.0}, "threshold_shift_V": -1.061, "largest_force_left_eV_per_angstrom": 0.117, "dopants": {"Ba": {"effective_coordination_number": 6.14, "oxygen_bond_angstrom": 2.724, "share_of_its_oxygens_on_Si": 0.27, "share_of_its_oxygens_on_Hf": 0.5}, "V": {"effective_coordination_number": 3.71, "oxygen_bond_angstrom": 1.72, "share_of_its_oxygens_on_Si": 0.38, "share_of_its_oxygens_on_Hf": 0.31}}, "Si_O_Si_bridges": 44, "oxygens_on_one_Si": 8, "O_O_bonds": 0}, "structure_from_the_learned_potentials": {"cell_angstrom": [10.5, 10.5, 30.0], "elements": "O O Si O O Si O O O O Si Si O Si O O Si Si Si O Si O O O Si Si O O O O Si Si O O O O Si O O O O O Si O Si Si O Si O O O O Si O O O O O O O O Si O Si Si Si O O Si O O O O O Hf O O O O O O Hf Hf Hf Hf O Hf Hf O O O O O O O Hf O Hf O O O O O O Hf O Hf Hf O O Hf O Hf O O O O O Hf Hf Hf O O Hf O O O Hf O O O Hf Hf O O Hf O O O O Hf Hf O O O O O V V Ba O O O O Ba O O O O V V O O Ba Ba O", "tags": "1001110011011110011100101001010001101000000101000011000101100111111101012112212121111221111122222121122112221122212211111111222211122122121122221111111111111111111111", "positions_angstrom": [[10.042, 3.986, 11.96], [4.109, 6.675, 7.48], [1.584, 4.051, 8.004], [9.12, 7.939, 11.787], [7.42, 4.807, 11.117], [1.846, 5.324, 10.919], [2.352, 7.379, 5.727], [8.678, 5.124, 7.621], [3.259, 2.127, 10.087], [8.859, 3.297, 9.7], [1.629, 8.667, 6.448], [8.584, 3.673, 11.243], [1.104, 8.334, 12.827], [1.59, 9.474, 9.327], [6.731, 8.873, 12.514], [1.655, 8.47, 8.074], [7.398, 9.168, 8.537], [2.548, 8.938, 13.251], [8.002, 9.161, 11.642], [2.302, 3.996, 11.879], [3.836, 0.393, 6.305], [2.869, 3.189, 7.536], [4.419, 6.302, 13.476], [0.127, 3.354, 7.839], [4.261, 6.967, 11.983], [7.943, 5.652, 6.257], [7.91, 9.407, 5.437], [0.553, 8.853, 10.356], [6.96, 10.434, 7.616], [2.448, 0.05, 13.312], [5.672, 6.67, 7.9], [6.789, 10.482, 5.996], [5.194, 10.15, 5.755], [1.409, 0.548, 8.803], [4.87, 9.856, 17.045], [5.534, 3.272, 6.662], [0.2, 7.833, 11.56], [0.074, 8.82, 5.96], [6.182, 8.06, 8.596], [6.534, 6.389, 6.569], [7.602, 4.289, 5.384], [2.514, 9.981, 6.054], [3.943, 3.288, 6.306], [3.061, 9.86, 9.988], [9.007, 8.393, 6.162], [3.254, 1.404, 13.728], [3.984, 0.674, 7.911], [2.973, 6.073, 6.474], [8.116, 2.613, 7.287], [3.692, 1.853, 5.552], [10.319, 1.713, 13.176], [1.719, 4.527, 9.545], [9.042, 3.619, 8.135], [3.614, 4.779, 5.652], [7.008, 1.477, 5.351], [5.603, 6.631, 11.169], [8.846, 6.849, 5.61], [3.096, 6.323, 11.048], [7.985, 2.484, 12.177], [8.65, 8.45, 7.761], [5.913, 5.393, 8.868], [3.012, 0.816, 9.193], [8.793, 10.466, 12.232], [8.67, 1.311, 13.092], [3.647, 3.092, 11.324], [5.972, 5.201, 10.496], [0.577, 6.276, 11.23], [4.858, 4.067, 10.907], [7.038, 2.917, 6.121], [7.778, 9.514, 10.05], [1.665, 5.462, 7.226], [4.072, 2.107, 12.52], [0.389, 5.98, 24.642], [9.134, 2.424, 20.948], [2.488, 4.263, 20.499], [8.03, 7.722, 22.634], [5.309, 0.726, 22.829], [4.089, 7.726, 19.05], [8.074, 2.47, 24.588], [3.928, 9.536, 20.902], [0.384, 2.48, 24.647], [5.096, 9.604, 19.155], [2.578, 7.729, 20.49], [10.41, 5.998, 19.264], [5.188, 5.942, 19.274], [0.382, 9.483, 24.649], [6.782, 4.221, 24.215], [7.744, 7.691, 20.529], [9.53, 6.139, 17.319], [2.91, 8.32, 14.728], [3.942, 6.046, 16.283], [6.622, 9.372, 20.521], [8.03, 4.219, 22.63], [8.074, 9.467, 24.594], [5.309, 4.226, 22.825], [1.532, 7.732, 24.22], [0.059, 0.728, 22.831], [2.49, 0.746, 20.516], [2.779, 7.737, 22.633], [3.922, 2.494, 20.934], [9.09, 4.156, 19.045], [8.029, 0.718, 22.635], [5.309, 7.729, 22.827], [1.404, 2.501, 20.625], [5.165, 2.517, 19.265], [0.057, 7.731, 22.833], [4.194, 2.477, 23.114], [6.78, 7.722, 24.218], [3.825, 0.762, 18.98], [6.704, 7.383, 18.596], [1.53, 0.731, 24.223], [8.079, 5.966, 24.588], [9.445, 2.476, 23.117], [6.618, 2.509, 20.751], [5.633, 2.474, 24.642], [2.825, 9.482, 24.593], [6.593, 5.969, 20.741], [1.421, 6.015, 20.748], [7.754, 4.187, 20.515], [10.463, 9.465, 19.529], [10.383, 2.421, 19.163], [10.317, 2.496, 17.177], [3.85, 4.304, 18.978], [7.748, 0.735, 20.484], [2.78, 4.229, 22.629], [2.83, 5.981, 24.584], [2.827, 2.484, 24.591], [9.447, 5.975, 23.116], [1.107, 4.335, 18.897], [9.126, 9.475, 21.05], [3.947, 5.98, 20.949], [9.443, 9.478, 23.12], [6.778, 0.721, 24.22], [9.123, 0.617, 19.02], [5.636, 5.975, 24.639], [4.197, 5.978, 23.111], [9.168, 5.982, 20.925], [0.059, 4.226, 22.831], [1.41, 9.46, 20.918], [1.089, 0.587, 18.98], [1.534, 4.229, 24.218], [4.192, 9.478, 23.118], [5.632, 9.474, 24.646], [2.78, 0.735, 22.636], [4.387, 0.962, 14.815], [4.745, 2.364, 17.131], [1.118, 7.791, 18.98], [4.089, 0.86, 16.611], [3.288, 6.53, 14.856], [2.214, 3.817, 16.612], [6.338, 0.813, 18.97], [2.117, 2.508, 14.141], [2.448, 0.933, 16.563], [8.532, 8.758, 16.551], [6.339, 8.923, 14.875], [9.125, 7.857, 19.087], [8.197, 1.184, 14.6], [6.383, 4.223, 18.84], [1.991, 5.581, 14.572], [8.169, 7.281, 17.272], [0.571, 3.264, 13.301], [10.354, 3.896, 14.59], [3.78, 8.49, 12.285], [8.223, 3.87, 16.499], [10.341, 0.342, 15.96], [7.212, 6.504, 16.151]]}, "structure_after_r2SCAN": {"cell_angstrom": [10.5, 10.5, 30.0], "elements": "O O Si O O Si O O O O Si Si O Si O O Si Si Si O Si O O O Si Si O O O O Si Si O O O O Si O O O O O Si O Si Si O Si O O O O Si O O O O O O O O Si O Si Si Si O O Si O O O O O Hf O O O O O O Hf Hf Hf Hf O Hf Hf O O O O O O O Hf O Hf O O O O O O Hf O Hf Hf O O Hf O Hf O O O O O Hf Hf Hf O O Hf O O O Hf O O O Hf Hf O O Hf O O O O Hf Hf O O O O O V V Ba O O O O Ba O O O O V V O O Ba Ba O", "tags": "1001110011011110011100101001010001101000000101000011000101100111111101012112212121111221111122222121122112221122212211111111222211122122121122221111111111111111111111", "positions_angstrom": [[9.836, 3.884, 11.979], [4.109, 6.675, 7.48], [1.584, 4.051, 8.004], [9.083, 7.886, 11.758], [7.302, 4.751, 11.125], [1.81, 5.299, 10.944], [2.352, 7.379, 5.727], [8.678, 5.124, 7.621], [3.228, 2.083, 10.083], [8.804, 3.286, 9.676], [1.629, 8.667, 6.448], [8.421, 3.586, 11.2], [1.053, 8.225, 12.873], [1.602, 9.429, 9.358], [6.68, 8.862, 12.467], [1.655, 8.47, 8.074], [7.398, 9.168, 8.537], [2.45, 8.926, 13.292], [7.977, 9.114, 11.631], [2.208, 3.949, 11.848], [3.836, 0.393, 6.305], [2.869, 3.189, 7.536], [4.354, 6.354, 13.655], [0.127, 3.354, 7.839], [4.206, 6.953, 12.128], [7.943, 5.652, 6.257], [7.91, 9.407, 5.437], [0.598, 8.768, 10.391], [6.96, 10.434, 7.616], [2.281, 0.038, 13.239], [5.672, 6.67, 7.9], [6.789, 10.482, 5.996], [5.194, 10.15, 5.755], [1.403, 0.502, 8.851], [4.229, 9.974, 17.033], [5.534, 3.272, 6.662], [0.165, 7.76, 11.581], [0.074, 8.82, 5.96], [6.182, 8.06, 8.596], [6.534, 6.389, 6.569], [7.602, 4.289, 5.384], [2.514, 9.981, 6.054], [3.943, 3.288, 6.306], [3.095, 9.804, 9.973], [9.007, 8.393, 6.162], [2.994, 1.427, 13.716], [3.984, 0.674, 7.911], [2.973, 6.073, 6.474], [8.116, 2.613, 7.287], [3.692, 1.853, 5.552], [9.896, 1.774, 13.488], [1.752, 4.564, 9.528], [9.042, 3.619, 8.135], [3.614, 4.779, 5.652], [7.008, 1.477, 5.351], [5.5, 6.576, 11.245], [8.846, 6.849, 5.61], [3.016, 6.319, 11.213], [7.774, 2.344, 12.011], [8.65, 8.45, 7.761], [5.913, 5.393, 8.868], [3.012, 0.766, 9.2], [8.804, 10.411, 12.209], [8.375, 1.216, 13.029], [3.546, 3.064, 11.325], [5.869, 5.182, 10.503], [0.499, 6.191, 11.248], [4.755, 4.041, 10.893], [7.038, 2.917, 6.121], [7.79, 9.504, 10.041], [1.665, 5.462, 7.226], [3.914, 2.097, 12.557], [-0.43, 6.208, 24.548], [8.343, 2.661, 20.85], [1.699, 4.502, 20.415], [7.211, 7.949, 22.54], [4.49, 0.954, 22.735], [3.278, 7.954, 18.97], [7.255, 2.697, 24.494], [3.13, 9.767, 20.814], [-0.435, 2.708, 24.554], [4.361, 9.763, 19.106], [1.783, 7.946, 20.403], [9.62, 6.23, 19.2], [4.36, 6.16, 19.043], [-0.437, 9.71, 24.555], [5.963, 4.448, 24.121], [6.934, 7.901, 20.455], [8.73, 6.429, 17.256], [2.88, 8.391, 14.79], [3.791, 6.201, 16.637], [5.842, 9.594, 20.49], [7.211, 4.446, 22.536], [7.255, 9.694, 24.5], [4.49, 4.453, 22.731], [0.713, 7.959, 24.126], [-0.76, 0.956, 22.738], [1.721, 0.961, 20.402], [1.96, 7.965, 22.539], [3.125, 2.675, 20.83], [8.317, 4.401, 18.958], [7.21, 0.945, 22.542], [4.49, 7.956, 22.733], [0.622, 2.72, 20.518], [4.412, 2.738, 19.195], [-0.762, 7.958, 22.739], [3.375, 2.704, 23.02], [5.961, 7.949, 24.124], [3.061, 0.934, 18.823], [5.913, 7.704, 18.482], [0.711, 0.958, 24.129], [7.26, 6.193, 24.494], [8.626, 2.703, 23.023], [5.835, 2.752, 20.677], [4.814, 2.702, 24.548], [2.006, 9.71, 24.499], [5.77, 6.204, 20.56], [0.602, 6.246, 20.683], [6.945, 4.44, 20.414], [9.678, 9.693, 19.455], [9.598, 2.665, 19.099], [9.556, 2.756, 17.1], [3.063, 4.481, 18.899], [6.976, 0.965, 20.403], [1.961, 4.456, 22.535], [2.011, 6.208, 24.49], [2.008, 2.711, 24.497], [8.628, 6.202, 23.022], [0.338, 4.583, 18.809], [8.336, 9.729, 20.959], [3.133, 6.192, 20.812], [8.624, 9.705, 23.026], [5.96, 0.948, 24.126], [8.356, 0.86, 18.93], [4.817, 6.202, 24.545], [3.378, 6.205, 23.017], [8.35, 6.199, 20.847], [-0.76, 4.453, 22.737], [0.617, 9.696, 20.826], [0.326, 0.81, 18.859], [0.716, 4.456, 24.124], [3.374, 9.706, 23.024], [4.813, 9.701, 24.552], [1.961, 0.962, 22.542], [3.999, 1.069, 14.917], [3.991, 2.566, 17.093], [0.339, 8.013, 18.892], [3.416, 0.979, 16.695], [3.284, 6.643, 15.102], [1.606, 3.931, 16.632], [5.569, 1.023, 18.918], [1.831, 2.536, 14.051], [1.8, 1.008, 16.395], [7.828, 9.116, 16.59], [5.882, 9.451, 14.706], [8.346, 8.077, 19.051], [7.599, 1.005, 14.387], [5.614, 4.429, 18.713], [1.961, 5.773, 14.772], [7.388, 7.621, 17.214], [0.282, 3.255, 13.367], [10.224, 4.13, 14.583], [3.724, 8.495, 12.362], [7.537, 4.269, 16.444], [9.669, 0.515, 16.089], [6.5, 6.914, 16.008]]}, "run_times": ["melt and quench of 2 cells with the learned potential PET-MAD, 64 runs (166 atoms): 2,913 to 5,235 s each on 4 vCPUs (AMD EPYC, Intel Xeon).", "r²SCAN relaxation, 128 runs (166 atoms): 122 to 1,188 s each on 16 vCPUs (AMD EPYC, Intel Xeon).", "HSE06 single point, 4 runs (166 atoms): 581 to 1,053 s each on 16 vCPUs (AMD EPYC)."]}